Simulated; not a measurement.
{"formula": "RbCr2RhO8", "space_group": "C2/m", "property": "relaxed structure and formation energy", "method": {"name": "r²SCAN", "program": "dft", "known_error": "On oxides and halides in our tests, it missed measured formation enthalpies by 0.07 eV per atom and volumes by 1% on average. Its competing phases and elements may have used any of our builds. Put on one zero, their energies agreed within 0.13 meV per atom in nine of ten, but about one magnetic run in fifty ended in another state."}, "notes": ["The hull is built from a list of measured and predicted phases of these elements, in the same method. Most of those were relaxed by a learned potential and then loosely by DFT, which in a few left the potential's cell as it was.", "In our tests the cohesive energies of 22 transition metals missed by 0.4 eV per atom on average, and a compound carries its elements' errors in proportion.", "A label such as O1 counts that element's sites, in the structure's order.", "Our list of phases has no other structure of this formula, so none was compared."], "caution": "Some of these results are doubtful; see the notes after them.", "values": {"formation_energy_eV_per_atom": -1.748, "energy_above_hull_meV_per_atom": 0, "cohesive_energy_eV_per_atom": 4.74, "band_gap_eV": 0.95, "gap_is_direct": false, "least_direct_gap_eV": 1.23, "density_g_per_cm3": 3.75, "volume_Å3_per_atom": 15.52, "magnetic_order": "none", "dimensions_of_bonding": 3, "is_polar": false, "nearest_neighbours_Å": {"Cr–O": 1.6, "Rh–O": 1.95, "Rb–O": 2.93}, "neighbours": {"Rb": "10 O (4 at 2.93, 2 at 3.03 and 4 at 3.23 Å)", "Cr": "4 O (1 at 1.60, 1 at 1.64 and 2 at 1.68 Å) [CrO₄ tetrahedron]", "Rh": "6 O (2 at 1.95 and 4 at 1.99 Å) [RhO₆ octahedron]", "O1": "1 Cr at 1.64 Å and 1 Rh at 1.95 Å (Cr–O–Rh 143°)", "O2": "1 Cr at 1.60 Å and 3 Rb (1 at 3.03 and 2 at 3.23 Å)", "O3": "1 Cr at 1.68 Å, 1 Rh at 1.99 Å (Cr–O–Rh 133°) and 1 Rb at 2.93 Å"}, "shortest_distances_of_other_pairs_Å": {"Cr–Rh": 3.37, "Rb–Cr": 3.75, "Cr–Cr": 3.9}, "lowest_mixture_of_other_formulas": [{"formula": "RbCr3O8", "space_group": "C2/m", "share_of_atoms": 0.5, "formation_energy_eV_per_atom": -2.067, "structure_is_from": "the Materials Project"}, {"formula": "RhO2", "space_group": "P4_2/mnm", "share_of_atoms": 0.25, "formation_energy_eV_per_atom": -0.956, "structure_is_from": "the Materials Project"}, {"formula": "Rb2Cr2O7", "space_group": "C2/c", "share_of_atoms": 0.229, "formation_energy_eV_per_atom": -2.033, "structure_is_from": "the Materials Project"}, {"formula": "O2", "space_group": "C2/m", "share_of_atoms": 0.021, "formation_energy_eV_per_atom": -0.028, "structure_is_from": "the Materials Project"}], "energy_above_that_mixture_meV_per_atom": -9}, "structure": {"cell": {"a": 8.485, "b": 5.496, "c": 8.045, "beta": 96.75}, "sites": [["Rb", "2a", 0, 0, 0], ["Cr", "4i", 0.3805, 0, 0.693], ["Rh", "2c", 0, 0, 0.5], ["O", "4i", 0.2316, 0, 0.5429], ["O", "4i", 0.3235, 0, 0.8754], ["O", "8j", 0.0077, 0.2503, 0.3226]], "relaxed_in": "r²SCAN", "before_relaxation": {"source": "a calculated one from the Open Quantum Materials Database", "space_group": "P-1", "cell": {"a": 4.904, "b": 4.982, "c": 7.897, "alpha": 84.23, "beta": 85.34, "gamma": 66.8}, "sites": [["Rb", "1a", 0, 0, 0], ["Cr", "2i", 0.3778, 0.3914, 0.3025], ["Rh", "1b", 0, 0, 0.5], ["O", "2i", 0.2293, 0.2479, 0.465], ["O", "2i", 0.2466, 0.7711, 0.6939], ["O", "2i", 0.2759, 0.7549, 0.3226], ["O", "2i", 0.2862, 0.3525, 0.1166]]}}, "notes_on_the_results": {"notes": ["DFT reaches this structure both by itself and after a learned potential has taken the relaxation's first steps. No distortion of lower symmetry was looked for, except any that an order of spins or orbitals brings, so the crystal may be unstable against one.", "The crystal's relaxation began in space group P-1 with 12 atoms in the primitive cell, and ended within 0.03 Å of the higher symmetry of space group C2/m.", "Through its 4 O, Cr shares corners with 3 Rh. Through its 6 O, Rh shares corners with 6 Cr. That count leaves out Rb.", "The formation energy is relative to bcc Rb, antiferromagnetic bcc Cr, fcc Rh and O₂ molecules.", "No lower state came from starting with parallel spins.", "The band gap is indirect, from the zone-boundary point k = (0.5, 0.5, −0.5) to a point near k = (0.47, 0, 0.13). The least direct gap lies at a point near k = (0.5, 0, 0.16). Here k is in the reciprocal axes of the conventional cell.", "In our tests on compounds of Rh, Ir, Pd, Pt or Au with oxygen or a halogen, so narrow a gap in r²SCAN was typically 45 to 65% narrower than HSE06's, which may itself be too wide."]}, "run_times": {"relaxation_and_ground_state": ["The learned potential PET-OMat, first guess at the structure, which DFT may not use (12 atoms): 10 s on 4 vCPUs (Intel Xeon).", "r²SCAN single point, 3 runs (12 atoms): from 14 s to 16 s (both of those: 60 k-points, spin-polarised) on 4 vCPUs (Intel Xeon), summing to 44 s.", "r²SCAN single point, 3 runs (12 atoms): from 8 s (75 k-points, spin-polarised, light settings) to 11 s (256 k-points) on 16 vCPUs (AMD EPYC), summing to 29 s.", "r²SCAN relaxation, 3 runs (12 atoms): from 11 s (60 k-points, 7 steps) to 20 s (108 k-points, 8 steps) on 16 vCPUs (AMD EPYC), summing to 44 s.", "r²SCAN single point with band energies, 3 runs (12 atoms, 120 k-points): from 8 s (bands at 74 k-points) to 12 s (bands at 381 k-points) on 16 vCPUs (AMD EPYC), summing to 28 s.", "Together these used 31 vCPU-minutes."]}}